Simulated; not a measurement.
{"formula": "Nb5N6", "space_group": "P6_3/mcm", "property": "orbital make-up of the electronic states", "method": {"name": "r²SCAN, with Löwdin's projections of the states", "program": "our DFT code", "known_error": "In our tests on 61 crystals, our DFT code and VASP agreed within 0.05 eV on a centre and 1 point on a share nine times in ten, but another choice of orbitals often changes a share by 10 to 60% of itself, and typically moves a centre by 0.1 eV, or by 0.3 for an early metal's d and 0.7 for a metal's p."}, "notes": ["Our DFT code projects the states on free atoms' orbitals, made orthogonal by Löwdin's method, and our own script averages over energy, so counts and shares are approximate.", "A shell's centre is the mean energy of the middle 80% of its filled states, over all its element's atoms, and its marks are the means around their 10% and 90% points. Its count includes its share of the bonds, so a formally empty shell has one too.", "What a shell has below the lowest energy that is counted, as in the 2s bands of N, O and F, is left out, so its count can be short.", "Energies are from the Fermi level, and states are counted down to −12 eV. A shell may have gaps between its marks, so its centre is a mean and needn't be a level. Weight in a distant band can pull a mark far out, and the centre too.", "Densities of states are of both spins, and are converged to about 5%, except beside narrow peaks and in dips. Those at the Fermi level are averaged over about 0.1 eV, so beside a steep edge they take in its tail.", "The rest of the states lies in shells that aren't named, such as most elements' outer s, or in no orbital, as between the atoms. Most metals' empty p shells aren't projected on, so their neighbours' counts and shares take in part of that weight."], "structure": {"cell": {"a": 5.21, "c": 10.405}, "sites": [["Nb", "4d", "1/3", "2/3", 0], ["Nb", "6g", 0.3244, 0, 0.25], ["N", "12k", 0.3414, 0, 0.6221]], "relaxed_in": "r²SCAN", "starting_structure": "a measured one from the Crystallography Open Database"}, "values": {"filled_shells": {"Nb 4d": {"electrons_per_atom": 3.3, "centre_eV": -4.62, "lower_mark_eV": -7.3, "upper_mark_eV": -1.1}, "N 2p": {"electrons_per_atom": 4.0, "centre_eV": -5.44, "lower_mark_eV": -7.3, "upper_mark_eV": -3.2}}, "states_at_the_fermi_level_per_eV_per_atom": 0.41, "mean_states_per_eV_per_atom_in_ranges_from_the_fermi_level": {"−1.5 to 0 eV": 0.2, "−0.3 to 0 eV": 0.24, "0 to 0.3 eV": 0.42, "0 to 1.5 eV": 0.46}, "shares_at_the_fermi_level_percent": {"Nb 4d": 77, "N 2p": 20, "the rest": 3}, "states_at_the_fermi_level_per_eV_per_atom_of_its_element": {"Nb 4d": 0.69, "N 2p": 0.15}}, "ground_state": {"method": "r²SCAN", "program": "our DFT code", "energy_above_hull_meV_per_atom": 0, "magnetic_order": "none"}, "notes_on_the_results": {"notes": ["Within 1.5 eV of the Fermi level the density of states, per eV and atom and averaged over about 0.1 eV, is highest (0.70) at +1.45 eV. Within 1.5 eV of the Fermi level it is lowest (0.063) at −0.60 eV."]}, "run_times": {"this_property": ["Our DFT code, r²SCAN single point with density of states (22 atoms, 256 k-points, 1,575-point k-mesh for the density of states): 39 s on 16 vCPUs (AMD EPYC)."]}}